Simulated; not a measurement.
{"formula": "HfTiV2Ge2", "space_group": "I4mm", "property": "relaxed structure and formation energy", "method": {"name": "r²SCAN", "program": "dft", "known_error": "On magnetic metals in our tests, it missed measured formation enthalpies by 0.08 eV per atom and volumes by 2% on average. Its competing phases and elements may have used any of our builds. Put on one zero, their energies agreed within 0.13 meV per atom in nine of ten, but about one magnetic run in fifty ended in another state."}, "notes": ["A learned potential took the relaxation's first steps, and DFT finished it. No distortion of lower symmetry was looked for, except any that an order of spins or orbitals brings, so the crystal may be unstable against one.", "The values with spin–orbit coupling rest on a further run, with no atom moved and the spins started along c. All the others leave it out.", "The hull is built from a list of measured and predicted phases of these elements, in the same method. Most of those were relaxed by a learned potential and then loosely by DFT, which in a few left the potential's cell as it was.", "In our tests the cohesive energies of 22 transition metals missed by 0.4 eV per atom on average, and a compound carries its elements' errors in proportion.", "The states at the Fermi level are averaged over about 0.1 eV.", "A label such as Ge1 counts that element's sites, in the structure's order.", "Our list of phases has no other structure of this formula, so none was compared."], "caution": "Some of these results are doubtful; see the notes after them.", "values": {"formation_energy_eV_per_atom": -0.648, "energy_above_hull_meV_per_atom": 17, "cohesive_energy_eV_per_atom": 5.34, "band_gap_eV": 0.0, "states_at_fermi_level_per_eV_per_atom": 0.38, "unenhanced_sommerfeld_coefficient_mJ_per_K2_per_mol_of_atoms": 0.91, "density_g_per_cm3": 8.24, "volume_Å3_per_atom": 15.9, "magnetic_order": "antiferromagnetic", "kind_of_order_is_decided_in_this_method": true, "net_moment_μB_per_formula_unit": 0.0, "formation_energy_with_spin_orbit_eV_per_atom": -0.648, "band_gap_with_spin_orbit_eV": 0.0, "states_at_fermi_level_with_spin_orbit_per_eV_per_atom": 0.38, "dimensions_of_bonding": 3, "is_polar": true, "nearest_neighbours_Å": {"V–V": 2.59, "V–Ge": 2.61, "Ti–Ge": 2.66, "Hf–Ge": 2.67}, "neighbours": {"Hf": "5 Ge (4 at 2.67 and 1 at 2.69 Å), 4 V at 3.14 Å and 4 Ti at 3.32 Å", "Ti": "5 Ge (4 at 2.66 and 1 at 2.75 Å), 4 V at 3.08 Å and 4 Hf at 3.32 Å", "V": "4 V at 2.59 Å, 4 Ge (2 at 2.61 and 2 at 2.63 Å), 2 Ti at 3.08 Å and 2 Hf at 3.14 Å [distorted cuboctahedron]", "Ge1": "4 V at 2.63 Å, 4 Hf at 2.67 Å and 1 Ti at 2.75 Å", "Ge2": "4 V at 2.61 Å, 4 Ti at 2.66 Å and 1 Hf at 2.69 Å"}, "shortest_distances_of_other_pairs_Å": {"Hf–Hf": 3.66, "Ti–Ti": 3.66, "Ge–Ge": 3.66}, "lowest_mixture_of_other_formulas": [{"formula": "TiVGe", "space_group": "P4/nmm", "share_of_atoms": 0.5, "formation_energy_eV_per_atom": -0.633, "structure_is_by_analogy": true}, {"formula": "HfVGe", "space_group": "P4/nmm", "share_of_atoms": 0.5, "formation_energy_eV_per_atom": -0.695, "structure_is_from": "the Materials Project"}], "energy_above_that_mixture_meV_per_atom": 17}, "structure": {"cell": {"a": 3.665, "c": 14.204}, "sites": [["Hf", "2a", 0, 0, 0], ["Ti", "2a", 0, 0, 0.3533], ["V", "4b", 0, 0.5, 0.1792], ["Ge", "2a", 0, 0, 0.5467], ["Ge", "2a", 0, 0, 0.8103]], "relaxed_in": "r²SCAN", "before_relaxation": {"source": "a calculated one from the Open Quantum Materials Database", "space_group": "I4mm", "cell": {"a": 3.656, "c": 14.252}, "sites": [["Hf", "2a", 0, 0, 0], ["Ti", "2a", 0, 0, 0.3541], ["V", "4b", 0, 0.5, 0.1796], ["Ge", "2a", 0, 0, 0.5484], ["Ge", "2a", 0, 0, 0.8101]]}}, "notes_on_the_results": {"notes": ["The formation energy is relative to hcp Hf, ω-Ti (lower in r²SCAN than its usual form), bcc V and diamond Ge.", "Only some starts reach its moments, and DFT often gives such a metal moments that the real one lacks, so this one's may not be real."]}, "run_times": {"relaxation_and_ground_state": ["The learned potential PET-OMat, first guess at the structure, which DFT may not use (6 atoms): 14 s on 4 vCPUs (AMD EPYC).", "r²SCAN single point, 15 runs: from 10 s (6 atoms, 400 k-points, light settings) to 61 s (12 atoms, 200 k-points, spin-polarised, light settings) on 4 vCPUs (AMD EPYC), summing to 5.6 min.", "r²SCAN single point, 3 runs (spin-polarised): from 21 s (12 atoms, 288 k-points, light settings) to 26 s (12 atoms, 512 k-points) on 16 vCPUs (AMD EPYC), summing to 71 s.", "r²SCAN relaxation, 7 runs: from 9 s (6 atoms, 1,125 k-points, 3 steps) to 21 s (12 atoms, 196 k-points, spin-polarised, 6 steps) on 16 vCPUs (AMD EPYC), summing to 96 s.", "r²SCAN single point with band energies (12 atoms, 512 k-points, bands at 141 k-points, spin-polarised): 45 s on 16 vCPUs (AMD EPYC).", "r²SCAN single point with density of states (12 atoms, 98 k-points, 784-point k-mesh for the density of states, spin-polarised): 24 s on 16 vCPUs (AMD EPYC).", "r²SCAN+SOC single point with density of states (12 atoms, 98 k-points, 784-point k-mesh for the density of states): 36 s on 16 vCPUs (AMD EPYC).", "Together these used 96 vCPU-minutes."]}}